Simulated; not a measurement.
{"formula": "RbTlSiSe2S", "space_group": "C2/m", "property": "orbital make-up of the electronic states", "method": {"name": "r²SCAN+rVV10, with Löwdin's projections of the states", "program": "our DFT code", "known_error": "In our tests on 61 crystals, our DFT code and VASP agreed within 0.05 eV on a centre and 1 point on a share nine times in ten, but another choice of orbitals often changes a share by 10 to 60% of itself, and typically moves a centre by 0.1 eV, or by 0.3 for an early metal's d and 0.7 for a metal's p."}, "notes": ["Our DFT code projects the states on free atoms' orbitals, made orthogonal by Löwdin's method, and our own script averages over energy, so counts and shares are approximate.", "A shell's centre is the mean energy of the middle 80% of its filled states, over all its element's atoms, and its marks are the means around their 10% and 90% points. Its count includes its share of the bonds, so a formally empty shell has one too.", "Energies are from the valence-band top, and states are counted down to −17 eV. A shell may have gaps between its marks, so its centre is a mean and needn't be a level. Weight in a distant band can pull a mark far out, and the centre too.", "The shares of the highest filled and the lowest empty state are means over any states that are degenerate with them. Those within 0.3 eV can differ, since a flatter band nearby can outweigh that state.", "The rest of the states lies in shells that aren't named, such as most elements' outer s, or in no orbital, as between the atoms. Most metals' empty p shells aren't projected on, so their neighbours' counts and shares take in part of that weight.", "These states are calculated without spin–orbit coupling, which would split Rb 4p, Se 4p and Tl 6p.", "The remaining notes are on the crystal's structure and ground state.", "The gap in r²SCAN+rVV10 is typically 20 to 30% too narrow, by our tests."], "values": {"filled_shells": {"Rb 4p": {"electrons_per_atom": 6.0, "centre_eV": -10.51, "lower_mark_eV": -10.6, "upper_mark_eV": -10.4}, "Tl 6s": {"electrons_per_atom": 1.9, "centre_eV": -4.04, "lower_mark_eV": -5.5, "upper_mark_eV": -0.5}, "Tl 6p": {"electrons_per_atom": 1.0, "centre_eV": null, "lower_mark_eV": null, "upper_mark_eV": -0.6}, "Si 3p": {"electrons_per_atom": 2.2, "centre_eV": null, "lower_mark_eV": null, "upper_mark_eV": -2.6}, "Se 4p": {"electrons_per_atom": 4.7, "centre_eV": -1.69, "lower_mark_eV": -4.8, "upper_mark_eV": -0.5}, "S 3p": {"electrons_per_atom": 4.7, "centre_eV": -3.14, "lower_mark_eV": -6.5, "upper_mark_eV": -1.0}}, "shares_within_0.3_eV_of_the_valence_band_top_percent": {"Se 4p": 67, "Tl 6s": 19, "S 3p": 5, "Tl 6p": 4, "Si 3p": 1, "the rest": 3}, "shares_within_0.3_eV_of_the_conduction_band_bottom_percent": {"Tl 6p": 33, "Se 4p": 13, "S 3p": 11, "Si 3p": 8, "Tl 6s": 1, "the rest": 35}, "shares_of_the_highest_filled_state_percent": {"Se 4p": 61, "Tl 6s": 25, "S 3p": 7, "Tl 6p": 4, "Si 3p": 1, "the rest": 3}, "shares_of_the_lowest_empty_state_percent": {"Tl 6p": 30, "S 3p": 14, "Se 4p": 11, "Si 3p": 7, "Tl 6s": 1, "the rest": 37}}, "structure": {"cell": {"a": 13.2, "b": 6.852, "c": 9.712, "beta": 125.51}, "sites": [["Rb", "4i", 0.2177, 0, 0.8311], ["Tl", "4i", 0.3964, 0, 0.6119], ["Si", "4i", 0.1094, 0, 0.1777], ["Se", "4i", 0.1024, 0, 0.4011], ["Se", "4i", 0.3027, 0, 0.244], ["S", "4g", 0, 0.236, 0]], "relaxed_in": "r²SCAN+rVV10", "starting_structure": "a calculated one from the Open Quantum Materials Database"}, "ground_state": {"method": "r²SCAN+rVV10", "program": "our DFT code", "energy_above_hull_meV_per_atom": 0, "magnetic_order": "none"}, "notes_on_the_results": {"notes": ["Part of Tl 6p lies far down, among the s bands, which pull its lower mark down to −12.6 eV, and can pull its centre too, which comes out at −3.32 eV, so neither is given as a value.", "Part of Si 3p lies far down, among the s bands, which pull its lower mark down to −13.0 eV, and can pull its centre too, which comes out at −6.36 eV, so neither is given as a value.", "The highest energy at which Rb 4p holds most of the states is −10.56 eV, with no empty range between that and the next filled states.", "The remaining notes are on the crystal's structure and ground state.", "The crystal's relaxation began in space group P-1 with 12 atoms in the primitive cell, and ended within 0.03 Å of the higher symmetry of space group C2/m."]}, "run_times": {"this_property": ["Our DFT code, r²SCAN+rVV10 single point with density of states (12 atoms, 80 k-points, 630-point k-mesh for the density of states): 76 s on 16 vCPUs (Intel Xeon)."]}}